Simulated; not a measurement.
{"formula": "ScTi2V", "space_group": "P4/mmm", "property": "orbital make-up of the electronic states", "method": {"name": "r²SCAN, with Löwdin's projections of the states", "program": "our DFT code", "known_error": "In our tests on 61 crystals, our DFT code and VASP agreed within 0.05 eV on a centre and 1 point on a share nine times in ten, but another choice of orbitals often changes a share by 10 to 60% of itself, and typically moves a centre by 0.1 eV, or by 0.3 for an early metal's d and 0.7 for a metal's p."}, "notes": ["Our DFT code projects the states on free atoms' orbitals, made orthogonal by Löwdin's method, and our own script averages over energy, so counts and shares are approximate.", "A shell's centre is the mean energy of the middle 80% of its filled states, over all its element's atoms, and its marks are the means around their 10% and 90% points. Its count includes its share of the bonds, so a formally empty shell has one too.", "Energies are from the Fermi level, and states are counted down to −17 eV. A shell may have gaps between its marks, so its centre is a mean and needn't be a level. Weight in a distant band can pull a mark far out, and the centre too.", "Densities of states are of both spins, and are converged to about 5%, except beside narrow peaks and in dips. Those at the Fermi level are averaged over about 0.1 eV, so beside a steep edge they take in its tail.", "The rest of the states lies in shells that aren't named, such as most elements' outer s, or in no orbital, as between the atoms. Most metals' empty p shells aren't projected on, so their neighbours' counts and shares take in part of that weight.", "The d shell of Sc is wide enough to take in part of the neighbours' states, so its weight in the filled states and at the Fermi level can be too high.", "The remaining notes are on the crystal's structure and ground state.", "r²SCAN can give a metal moments that are too large, or that the real one lacks, and can choose the wrong order."], "caution": "The crystal's structure or ground state is in some doubt; see the notes after the results.", "structure": {"cell": {"a": 3.292, "c": 6.88}, "sites": [["Sc", "1a", 0, 0, 0], ["Ti", "2h", 0.5, 0.5, 0.2994], ["V", "1b", 0, 0, 0.5]], "relaxed_in": "r²SCAN", "starting_structure": "a calculated one from the Alexandria database"}, "values": {"filled_shells": {"Sc 3d": {"electrons_per_atom": 1.8, "centre_eV": -1.2, "lower_mark_eV": -2.5, "upper_mark_eV": -0.3}, "Ti 3d": {"electrons_per_atom": 2.9, "centre_eV": -1.25, "lower_mark_eV": -2.5, "upper_mark_eV": -0.3}, "V 3d": {"electrons_per_atom": 4.0, "centre_eV": -1.38, "lower_mark_eV": -2.4, "upper_mark_eV": -0.4}}, "states_at_the_fermi_level_per_eV_per_atom": 0.8, "mean_states_per_eV_per_atom_in_ranges_from_the_fermi_level": {"−1.5 to 0 eV": 1.35, "−0.3 to 0 eV": 0.92, "0 to 0.3 eV": 0.77, "0 to 1.5 eV": 1.3}, "shares_at_the_fermi_level_percent": {"Ti 3d": 48, "V 3d": 17, "Sc 3d": 17, "the rest": 18}, "states_at_the_fermi_level_per_eV_per_atom_of_its_element": {"Sc 3d": 0.53, "Ti 3d": 0.77, "V 3d": 0.54}}, "ground_state": {"method": "r²SCAN", "program": "our DFT code", "energy_above_hull_meV_per_atom": 87, "magnetic_order": "ferrimagnetic", "kind_of_order_is_decided_in_this_method": false}, "notes_on_the_results": {"notes": ["Within 1.5 eV of the Fermi level the density of states, per eV and atom and averaged over about 0.1 eV, is highest (1.84) at +0.50 eV. It stays above half of that from +0.28 to +1.38 eV. Within 1.5 eV of the Fermi level it is lowest (0.75) at +0.15 eV.", "The remaining notes are on the crystal's structure and ground state.", "The magnetic order is undecided, since the lowest states are too close to rank with confidence."]}, "run_times": {"this_property": ["Our DFT code, r²SCAN single point with density of states (4 atoms, 605 k-points, 4,000-point k-mesh for the density of states, spin-polarised): 44 s on 4 vCPUs (AMD EPYC)."]}}